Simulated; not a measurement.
{"formula": "KMgF3", "space_group": "Pm-3m", "property": "cell", "units": {"volume": "Å³ per atom", "a": "Å"}, "notes": ["The measured volume is a single paper's, mostly at room temperature, and other papers' can differ from it by 1 or 2%.", "A calculated cell leaves out zero-point and thermal expansion, unless its method names them.", "The starting structure is a measured one from the Crystallography Open Database, with 5 atoms in the primitive cell.", "A method without structure_from relaxed the crystal itself. Its time sums all of its runs on this crystal, with any search of magnetic orders. A method with structure_from starts from that ground state, whose runs its time leaves out, and so does one with relaxed_again_from, which then relaxes the crystal by its own method. Runs on elements and free atoms, which many crystals share, are mostly left out too. Machines differ, so like runs' times can differ severalfold. K-points are counted before symmetry."], "calculated": {"the local density approximation": [{"method": "LDA", "program": "our DFT code", "values": {"volume": 11.94, "a": 3.908}, "vCPU_hours": 0.0067, "longest_run": "Our DFT code, LDA relaxation (5 atoms, 128 k-points, 4 steps): 2 s on 4 vCPUs (AMD EPYC)"}], "GGAs": [{"method": "AM05", "program": "VASP 6.6.1", "values": {"volume": 12.98, "a": 4.019}}, {"method": "BLYP", "program": "our DFT code", "values": {"volume": 13.53, "a": 4.075}, "vCPU_hours": 0.0067, "longest_run": "Our DFT code, BLYP relaxation (5 atoms, 128 k-points, 5 steps): 2 s on 4 vCPUs (AMD EPYC)"}, {"method": "PBE", "program": "our DFT code", "values": {"volume": 13.33, "a": 4.054}, "vCPU_hours": 0.0089, "longest_run": "Our DFT code, PBE single point (5 atoms, 9×9×9 k-mesh): 3 s on 4 vCPUs (Intel Xeon)"}, {"method": "PBEsol", "program": "our DFT code", "values": {"volume": 12.72, "a": 3.991}, "vCPU_hours": 0.0089, "longest_run": "Our DFT code, PBEsol single point (5 atoms, 128 k-points, spin-polarised): 3 s on 4 vCPUs (Intel Xeon Platinum 8488C)"}, {"method": "revPBE", "program": "our DFT code", "values": {"volume": 13.99, "a": 4.121}, "vCPU_hours": 0.0078, "longest_run": "Our DFT code, revPBE relaxation (5 atoms, 128 k-points, 6 steps): 3 s on 4 vCPUs (AMD EPYC)"}, {"method": "RPBE", "program": "our DFT code", "values": {"volume": 14.17, "a": 4.138}, "vCPU_hours": 0.0067, "longest_run": "Our DFT code, RPBE relaxation (5 atoms, 128 k-points, 6 steps): 2 s on 4 vCPUs (AMD EPYC)"}, {"method": "PBEsol, at 300 K with vibrations, on the crystal relaxed again in that", "program": "Our DFT code; the learned potential PET-OMAD; the learned potential PET-MAD; the learned potential PET-OMat", "relaxed_again_from": "r²SCAN", "calculation": "quasi-harmonic phonons", "notes": ["Learned potentials only chose its wavevectors and screened its stability."], "values": {"volume": 13.03}, "details": {"volume": "and 12.72 without them"}, "vCPU_hours": 0.25, "longest_run": "Our DFT code, PBEsol single point (20 atoms, 36 k-points): 14 s on 4 vCPUs (Intel Xeon)"}], "GGAs with dispersion forces": [{"method": "BEEF-vdW", "program": "VASP 6.6.1", "values": {"volume": 13.77, "a": 4.098}}, {"method": "optB86b-vdW", "program": "VASP 6.6.1", "values": {"volume": 12.86, "a": 4.006}}, {"method": "optB88-vdW", "program": "VASP 6.6.1", "values": {"volume": 12.85, "a": 4.005}}, {"method": "PBE+D3", "program": "our DFT code", "values": {"volume": 12.96, "a": 4.017}, "vCPU_hours": 0.017, "longest_run": "Our DFT code, PBE+D3 relaxation (5 atoms, 128 k-points, 5 steps): 7 s on 4 vCPUs (Intel Xeon)"}, {"method": "rev-vdW-DF2", "program": "VASP 6.6.1", "values": {"volume": 12.9, "a": 4.011}}, {"method": "revPBE+D3", "program": "our DFT code", "values": {"volume": 13.26, "a": 4.047}, "vCPU_hours": 0.0078, "longest_run": "Our DFT code, revPBE+D3 relaxation (5 atoms, 128 k-points, 5 steps): 2 s on 4 vCPUs (AMD EPYC)"}, {"method": "rVV10", "program": "VASP 6.6.1", "values": {"volume": 12.93, "a": 4.014}}, {"method": "vdW-DF-cx", "program": "VASP 6.6.1", "values": {"volume": 12.93, "a": 4.014}}, {"method": "vdW-DF2", "program": "VASP 6.6.1", "values": {"volume": 13.37, "a": 4.059}}, {"method": "vdW-DF3-opt2", "program": "VASP 6.6.1", "values": {"volume": 12.77, "a": 3.997}}], "meta-GGAs": [{"method": "LAK", "program": "VASP 6.6.1", "values": {"volume": 12.46, "a": 3.964}}, {"method": "MS2", "program": "VASP 6.6.1", "values": {"volume": 12.63, "a": 3.982}}, {"method": "revTPSS", "program": "VASP 6.6.1", "values": {"volume": 12.91, "a": 4.011}}, {"method": "r²SCAN", "program": "our DFT code", "values": {"volume": 12.62, "a": 3.981}, "vCPU_hours": 0.011, "longest_run": "Our DFT code, r²SCAN single point (5 atoms, 128 k-points, spin-polarised): 3 s on 4 vCPUs (Intel Xeon)"}, {"method": "r²SCAN", "program": "VASP 6.6.1", "values": {"volume": 12.53, "a": 3.972}}, {"method": "r²SCAN+D3", "program": "our DFT code", "values": {"volume": 12.45, "a": 3.963}, "vCPU_hours": 0.01, "longest_run": "Our DFT code, r²SCAN+D3 single point (5 atoms, 128 k-points, spin-polarised): 2 s on 4 vCPUs (AMD EPYC)"}, {"method": "r²SCAN+D4", "program": "our DFT code", "values": {"volume": 12.55, "a": 3.973}, "vCPU_hours": 0.01, "longest_run": "Our DFT code, r²SCAN+D4 relaxation (5 atoms, 128 k-points, 4 steps): 3 s on 4 vCPUs (AMD EPYC)"}, {"method": "r²SCAN+rVV10", "program": "our DFT code", "values": {"volume": 12.44, "a": 3.962}, "vCPU_hours": 0.016, "longest_run": "Our DFT code, r²SCAN+rVV10 single point (5 atoms, 128 k-points, spin-polarised): 4 s on 4 vCPUs (AMD EPYC)"}, {"method": "r²SCAN-L", "program": "VASP 6.6.1", "values": {"volume": 12.59, "a": 3.978}}, {"method": "SCAN", "program": "VASP 6.6.1", "values": {"volume": 12.38, "a": 3.956}}, {"method": "r²SCAN, at 300 K with vibrations", "program": "Our DFT code; the learned potential PET-OMAD; the learned potential PET-MAD; the learned potential PET-OMat", "structure_from": "r²SCAN", "calculation": "quasi-harmonic phonons", "notes": ["Learned potentials only chose its wavevectors and screened its stability."], "values": {"volume": 12.9}, "details": {"volume": "and 12.62 without them"}, "vCPU_hours": 0.4, "longest_run": "Our DFT code, r²SCAN single point (20 atoms, 36 k-points): 21 s on 4 vCPUs (AMD EPYC)"}], "hybrid functionals": [{"method": "B3LYP", "program": "our DFT code", "values": {"volume": 13.01, "a": 4.022}, "vCPU_hours": 0.078, "longest_run": "Our DFT code, B3LYP relaxation (5 atoms, 54 k-points, 4 steps): 10 s on 16 vCPUs (Intel Xeon)"}, {"method": "HSE06", "program": "our DFT code", "values": {"volume": 12.85, "a": 4.005}, "vCPU_hours": 0.087, "longest_run": "Our DFT code, HSE06 relaxation (5 atoms, 54 k-points, 4 steps): 10 s on 16 vCPUs (Intel Xeon)"}, {"method": "HSE06+D3", "program": "our DFT code", "values": {"volume": 12.41, "a": 3.959}, "vCPU_hours": 0.11, "longest_run": "Our DFT code, HSE06+D3 relaxation (5 atoms, 54 k-points, 4 steps): 12 s on 16 vCPUs (AMD EPYC)"}, {"method": "HSEsol", "program": "our DFT code", "values": {"volume": 12.4, "a": 3.958}, "vCPU_hours": 0.059, "longest_run": "Our DFT code, HSEsol relaxation (5 atoms, 54 k-points, 4 steps): 6 s on 16 vCPUs (AMD EPYC)"}, {"method": "PBE0", "program": "our DFT code", "values": {"volume": 12.84, "a": 4.004}, "vCPU_hours": 0.053, "longest_run": "Our DFT code, PBE0 relaxation (5 atoms, 54 k-points, 4 steps): 6 s on 16 vCPUs (AMD EPYC)"}, {"method": "r²SCAN0", "program": "our DFT code", "values": {"volume": 12.38, "a": 3.956}, "vCPU_hours": 0.058, "longest_run": "Our DFT code, r²SCAN0 relaxation (5 atoms, 54 k-points, 4 steps): 6 s on 16 vCPUs (AMD EPYC)"}, {"method": "r²SCANh", "program": "our DFT code", "values": {"volume": 12.52, "a": 3.971}, "vCPU_hours": 0.077, "longest_run": "Our DFT code, r²SCANh relaxation (5 atoms, 54 k-points, 4 steps): 8 s on 16 vCPUs (AMD EPYC)"}], "quantum Monte Carlo and coupled clusters": [{"method": "AFQMC", "program": "Our DFT code; VASP 6.6.1", "structure_from": "r²SCAN", "calculation": "AFQMC on the volume", "qualified_as": {"volume": "in a supercell of 10 atoms, carried to the infinite crystal by the RPA"}, "uncertainty_of_the_calculation": {"volume": 0.15}, "notes": ["Our DFT code calculated the energy by auxiliary-field quantum Monte Carlo (AFQMC) at 11.42, 12.62 and 13.94 Å³ per atom, in a supercell of 10 atoms at one k-point, with a basis made from PBEsol's orbitals. VASP carried it to the infinite crystal by the random-phase approximation (RPA) on Hartree–Fock orbitals."], "values": {"volume": 12.65}}]}, "without_a_value": [{"methods": ["OFR2 in VASP"], "why": "Our set-up doesn't run it."}]}